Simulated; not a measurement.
{"formula": "Ni2NbSn", "space_group": "Fm-3m", "property": "the elastic constants, and the bulk, shear and Young's moduli, in a hybrid", "method": {"name": "small strains in a hybrid, starting from the crystal as relaxed in PBE0", "program": "dft", "run_in": "PBE0", "as_run": ["The DFT code strained the relaxed crystal in PBE0. Its stresses are corrected for a coarse k-mesh by runs of r²SCAN. r²SCAN has next to no gap there, so that correction is rough. With unscreened exchange a metal's shear constants may be further off."], "in_general": "The crystal is strained slightly along each independent direction, in the hybrid that relaxed it and its own magnetic order. Each cell's atoms are relaxed on a coarse k-mesh, and r²SCAN's change of stress on a fine one corrects for that, except in a magnetic or correlated insulator, or where a strain nearly closes r²SCAN's gap. The moduli are Hill's means at 0 K. The DFT code relaxes the crystal and each strained cell's atoms, and gives the stresses. Our own scripts combine them and fit the constants.", "caveats": ["Those differ slightly, which adds to the error of any difference between the runs, and can by itself fail a check."]}, "caution": "Some of these results are doubtful; see the notes after them.", "structure": {"cell": {"a": 6.131}, "sites": [["Ni", "8c", 0.25, 0.25, 0.25], ["Nb", "4a", 0, 0, 0], ["Sn", "4b", 0.5, 0.5, 0.5]], "relaxed_in": "PBE0", "starting_structure": "a measured one from the Crystallography Open Database"}, "values": {"bulk_modulus_in_GPa": 195, "shear_modulus_in_GPa": 60, "Young's_modulus_in_GPa": 163}, "notes_on_the_results": {"notes": ["The DFT code strained the relaxed crystal in PBE0. Its stresses are corrected for a coarse k-mesh by runs of r²SCAN. r²SCAN has next to no gap there, so that correction is rough. With unscreened exchange a metal's shear constants may be further off.", "Elastic constants in GPa (atoms relaxed under strains of about 2%): C₁₁ = 231, C₁₂ = 176, C₄₄ = 99.8.", "A polycrystal, by Hill's mean: bulk modulus 195 GPa, shear modulus 59.8 GPa, Young's modulus 163 GPa, Poisson's ratio 0.36. The crystal is so anisotropic that the mean is only a rough guide, since Reuss's and Voigt's bounds put the shear modulus between 48.7 and 70.9 GPa.", "With 512 k-points on the coarse mesh in place of 343, the bulk and shear moduli are 195 and 63.4 GPa, and single strains' stiffnesses move by up to 19%.", "Held at the hybrid's lattice and not its own, and with its atoms relaxed, r²SCAN gives a bulk modulus of 197 GPa and a shear modulus of 48.5 GPa."], "on_the_method": {"caveats": ["With 512 k-points on the coarse mesh in place of 343, the bulk and shear moduli are 195 and 63.4 GPa, and single strains' stiffnesses move by up to 19%."]}}, "run_times": {"this_calculation": ["r²SCAN relaxation in a fixed cell for the elastic constants (4 atoms, 17×17×17 k-mesh, 1 step): 18 s on 4 vCPUs (Intel Xeon).", "r²SCAN relaxation in a fixed cell for the elastic constants, 2 runs (4 atoms, 17×17×17 k-mesh): 26 s (1 step) and 28 s (3 steps) on 16 vCPUs.", "PBE0 relaxation in a fixed cell for the elastic constants, 2 runs (4 atoms, 7×7×7 k-mesh, 3 steps): 54 s to 3.6 min each on 16 vCPUs (AMD EPYC).", "r²SCAN single point for the elastic constants, 4 runs (4 atoms): from 6 s (7×7×7 k-mesh) to 8 s (8×8×8 k-mesh) on 4 vCPUs (Intel Xeon), summing to 28 s.", "r²SCAN single point for the elastic constants, 2 runs (4 atoms, 17×17×17 k-mesh): 35 to 47 s each on 4 vCPUs (Intel Xeon).", "PBE0 single point for the elastic constants, 2 runs (4 atoms, 8×8×8 k-mesh): 39 to 42 s each on 16 vCPUs (AMD EPYC).", "Together these used 1.9 vCPU-hours."]}}